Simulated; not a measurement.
{"formula": "GdBiCuO4", "space_group": "I4mm", "property": "relaxed structure and formation energy", "method": {"name": "r²SCAN+U+rVV10 (U = 3 eV on Cu)", "program": "dft", "known_error": "On oxides, oxysalts and halides of mono- and divalent Cu in our tests, each left out of the fit of its elements' energies, it missed measured formation enthalpies by 0.02 eV per atom on average. Its competing phases and elements may have used any of our builds. Put on one zero, their energies agreed within 0.13 meV per atom in nine of ten, but about one magnetic run in fifty ended in another state."}, "notes": ["A learned potential took the relaxation's first steps, and DFT finished it. No distortion of lower symmetry was looked for, except any that an order of spins or orbitals brings, so the crystal may be unstable against one.", "The values with spin–orbit coupling rest on a further run, with no atom moved and the spins started along c. All the others leave it out. In our tests on four compounds of Pb, formation energies lay 0.12 eV per atom below measured enthalpies on average without the coupling, and 0.03 below with it.", "The hull is built from a list of measured and predicted phases of these elements, in the same method. Most of those were relaxed by a learned potential and then loosely by DFT, which in a few left the potential's cell as it was.", "The energies of the metals with a U, and of O₂, F₂ and Cl₂, each have a shift that is fitted to measured formation enthalpies.", "A label such as O1 counts that element's sites, in the structure's order.", "Our list of phases has no other structure of this formula, so none was compared.", "Its gap is called direct or indirect in the zone of the magnetic cell, which is twice as large as the crystal's primitive cell and folds its bands.", "In our tests on ten oxides and oxychlorides of divalent Cu, the gap in r²SCAN with a U missed measured ones by 0.4 eV on average, and was from 1.0 too narrow to 0.4 too wide.", "r²SCAN+U+rVV10 can choose the wrong magnetic order, or give one to a crystal that really has none.", "Where Cu is beyond divalent, the gap and the moments can be false: r²SCAN with a U gave both to LaCuO₃, whose films are paramagnetic metals (Wang et al., arXiv:2504.07369, 2025)."], "caution": "Some of these results are doubtful; see the notes after them.", "structure": {"cell": {"a": 3.885, "c": 12.371}, "sites": [["Gd", "2a", 0, 0, 0], ["Bi", "2a", 0, 0, 0.299], ["Cu", "2a", 0, 0, 0.6321], ["O", "4b", 0, 0.5, 0.1206], ["O", "4b", 0, 0.5, 0.3903]], "relaxed_in": "r²SCAN+U+rVV10 (U = 3 eV on Cu)", "before_relaxation": {"source": "a calculated one, made by putting other elements into a structure from the Materials Project or the Crystallography Open Database and relaxing it with the learned potential PET-OMat", "space_group": "I4mm", "cell": {"a": 3.93, "c": 12.457}, "sites": [["Gd", "2a", 0, 0, 0], ["Bi", "2a", 0, 0, 0.298], ["Cu", "2a", 0, 0, 0.6321], ["O", "4b", 0, 0.5, 0.1219], ["O", "4b", 0, 0.5, 0.3911]]}}, "values": {"formation_energy_eV_per_atom": -2.076, "energy_above_hull_meV_per_atom": 31, "band_gap_eV": 0.91, "gap_is_direct": false, "least_direct_gap_eV": 1.12, "density_g_per_cm3": 8.78, "volume_Å3_per_atom": 13.34, "magnetic_order": "antiferromagnetic", "kind_of_order_is_decided_in_this_method": true, "net_moment_μB_per_formula_unit": 0.0, "formation_energy_with_spin_orbit_eV_per_atom": -2.01, "band_gap_with_spin_orbit_eV": 0.91, "dimensions_of_bonding": 3, "is_polar": true, "nearest_neighbours_Å": {"Cu–O": 1.95, "Bi–O": 2.25, "Gd–O": 2.37}, "neighbours": {"Gd": "8 O (4 at 2.37 and 4 at 2.45 Å) [GdO₈ cube]", "Bi": "8 O (4 at 2.25 and 4 at 2.94 Å)", "Cu": "4 O at 1.95 Å [CuO₄ square]", "O1": "2 Cu at 1.95 Å (172° apart), 2 Gd at 2.45 Å and 2 Bi at 2.94 Å", "O2": "2 Bi at 2.25 Å and 2 Gd at 2.37 Å"}, "shortest_distances_of_other_pairs_Å": {"Gd–Cu": 3.2, "Bi–Cu": 3.44, "Gd–Bi": 3.7, "Gd–Gd": 3.89, "Bi–Bi": 3.89, "Cu–Cu": 3.89}, "lowest_mixture_of_other_formulas": [{"formula": "Gd3Bi5O12", "space_group": "I-43m", "share_of_atoms": 0.571, "formation_energy_eV_per_atom": -2.323, "structure_is_by_analogy": true}, {"formula": "CuO", "space_group": "C2/c", "share_of_atoms": 0.229, "formation_energy_eV_per_atom": -0.818, "structure_is_from": "the Materials Project"}, {"formula": "Gd2CuO4", "space_group": "I4/mmm", "share_of_atoms": 0.2, "formation_energy_eV_per_atom": -2.96, "structure_is_from": "the Materials Project"}], "energy_above_that_mixture_meV_per_atom": 31}, "notes_on_the_results": {"notes": ["Through its 8 O, Gd shares a face with 1 Bi, edges with 4 Gd, 4 Bi and 4 Cu, and corners with 4 Bi. Through its 8 O, Bi shares a face with 1 Gd, edges with 4 Gd, 4 Bi and 4 Cu, and corners with 4 Gd. Through its 4 O, Cu shares edges with 4 Gd and 4 Bi, and corners with 4 Cu (Cu–O–Cu 172°).", "The strongest bonds, judged by their lengths, form layers, but the longer bonds between those, of which the shortest is Bi–O at 2.94 Å, add up to enough for the network to count as three-dimensional. They wouldn't if all were about 0.1 Å longer, so calling it three-dimensional says little about how firmly the layers hold.", "The formation energy is relative to ferromagnetic hcp Gd, rhombohedral Bi, Cu's fitted energy and O₂'s fitted energy.", "Occupations of the d shells' natural orbitals, out of 1 for each spin, with U = 3 eV on Cu: Cu, majority 1.00 × 3, 0.97 × 2 and minority 1.00 × 3, 0.97, 0.45.", "The electrons with a U may settle in several states, and this is the lowest that a search found in this cell."]}, "run_times": {"relaxation_and_ground_state": ["r²SCAN+U+rVV10 single point, 10 runs (spin-polarised): from 6 s (7 atoms, 243 k-points, light settings) to 23 s (14 atoms, 36 k-points, light settings) on 4 vCPUs, summing to 2.2 min.", "r²SCAN+U+rVV10 single point, 7 runs (spin-polarised): from 8 s (14 atoms, 128 k-points, light settings) to 25 s (28 atoms, 64 k-points, light settings) on 16 vCPUs (Intel Xeon), summing to 93 s.", "r²SCAN+U+rVV10 search for the lowest filling of the orbitals, 2 runs (spin-polarised, light settings): 19 s (7 atoms, 32 k-points) and 25 s (14 atoms, 3×3×3 k-mesh) on 4 vCPUs (AMD EPYC).", "r²SCAN+U+rVV10 relaxation (7 atoms, 400 k-points, spin-polarised, 6 steps): 21 s on 16 vCPUs (Intel Xeon).", "r²SCAN+U+rVV10 single point with band energies, 2 runs (14 atoms, 200 k-points, spin-polarised): 16 s (bands at 19 k-points) and 17 s (bands at 64 k-points) on 16 vCPUs (Intel Xeon).", "r²SCAN+U+rVV10 single point with band energies (14 atoms, 36 k-points, bands at 11 k-points, spin-polarised): 26 s on 4 vCPUs (Intel Xeon).", "r²SCAN+U+rVV10+SOC single point with band energies (14 atoms, 36 k-points, bands at 11 k-points): 21 s on 16 vCPUs (Intel Xeon).", "Together these used 58 vCPU-minutes."]}}